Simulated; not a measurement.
{"formula": "CsBiF6", "space_group": "R-3", "property": "lattice thermal conductivity", "of": {"temperature_K": 300}, "method": {"name": "the phonons' Boltzmann equation with three-phonon, four-phonon and isotope scattering, and wave-like tunnelling between branches, on forces from r²SCAN", "program": "The DFT code, phono3py 4.13 and FourPhonon 1.3, with our own scripts for the force constants", "known_error": "In our tests near 300 K, some in PBEsol, crystals that were too anharmonic for this method or had imaginary modes came out at 0.3 to 4 times the measured value."}, "notes": ["Wavevectors q are in the reciprocal axes of the conventional cell.", "The vibrations are calculated without spin–orbit coupling, which can shift them with such heavy atoms.", "The remaining notes are on the crystal's structure and ground state.", "The gap of a halide in r²SCAN is typically 25 to 35% too narrow, by our tests."], "caution": "Some of these results are doubtful; see the notes after them.", "values": {"conductivity_W_per_m_K": null}, "structure": {"cell": {"a": 7.975, "c": 8.173}, "sites": [["Cs", "3a", 0, 0, 0], ["Bi", "3b", 0, 0, 0.5], ["F", "18f", 0.0503, 0.2229, 0.6456]], "relaxed_in": "r²SCAN", "starting_structure": "a measured one from the Crystallography Open Database"}, "ground_state": {"method": "r²SCAN", "program": "dft", "energy_above_hull_meV_per_atom": 0, "magnetic_order": "none"}, "notes_on_the_results": {"notes": ["The conductivity isn't settled, since at 300 K the calculated widths of its phonons are on average 15.9% of their frequencies, counting none as over 100%, and we trust this perturbation theory only up to 8%. Without four-phonon scattering, whose calculated rates are unsure once they are so high, the mean width would be 4.6%. The fitted force constants give no imaginary phonon.", "The solution itself came to 0.53 W/(m K), as a mean over directions. That and the figures below may be far off, and count as no values. In our tests, crystals that were too anharmonic mostly came out at 0.4 to 0.9 times their measured conductivities, but CuI at 4 times. The force constants were fitted to the forces in 170 randomly displaced supercells, with Born charges found by perturbation theory with r²SCAN.", "By direction, the solution came to 0.50 W/(m K) in the plane of a and b, and 0.60 along c.", "The heat capacity is 1.92 MJ/(m³ K). In displacements as large as classical thermal motion's, the cubic forces are 21% of the harmonic ones. The strongest bonds set that figure, which says little of a loosely held atom. Over all the modes, most of which carry little heat, the phonons' widths are on average 15.9% of their frequencies, and would be 4.6% without four-phonon scattering. Four-phonon collisions make 35% of the scattering of those that carry the heat.", "Half of the heat is carried by phonons below 27 cm⁻¹, and nine tenths below 64, in a spectrum that reaches 577 and whose widest gap runs from 244 to 506. Half is carried by free paths of over 3.2 nm, in modes that hold 2.4% of the heat capacity. Half is carried by phonons that are faster than 1.5 km/s, and half by those that live longer than 2.1 ps. These medians follow whichever modes still carry the heat, so more scattering can raise them.", "By frequency, in steps of 25 cm⁻¹ from zero, the shares of the heat are 47, 39, 5, 0, 0, 0, 0, 1 and 3%, with 4% above 225. By branch, counted from the lowest at each wavevector, the first 6 carry 39, 23, 23, 3, 1 and 1%, and the other 18 together 9%.", "These are the 8 modes with the largest shares of the heat on this mesh of 1,701 wavevectors, each with its number of equivalent wavevectors, its frequency, speed and lifetime, and their joint share: branch 3 at q = (1/9, 0, 0), ×6, 13 cm⁻¹, 2.4 km/s, 9.1 ps, 2.6%; branch 2 at q = (1/9, 0, 0), ×6, 8 cm⁻¹, 1.5 km/s, 18 ps, 2.0%; branch 3 at q = (1/9, 0, 1/7), ×6, 15 cm⁻¹, 2.0 km/s, 7.1 ps, 1.4%; branch 1 at q = (0, 1/9, 1/7), ×6, 8 cm⁻¹, 1.4 km/s, 14 ps, 1.2%; branch 3 at q = (0, 1/9, 1/7), ×6, 16 cm⁻¹, 2.0 km/s, 5.9 ps, 1.1%; branch 1 at q = (1/9, 0, 0), ×6, 4 cm⁻¹, 0.68 km/s, 47 ps, 1.1%; branch 2 at q = (1/9, 0, 1/7), ×6, 13 cm⁻¹, 1.8 km/s, 6.3 ps, 1.0%; branch 1 at q = (1/9, 0, 1/7), ×6, 9 cm⁻¹, 1.5 km/s, 8.9 ps, 0.9%. The modes nearest Γ also stand for the longer waves that the mesh misses, so their shares, and those of the lowest frequencies, depend on the mesh. The four-phonon rates are sampled at random, so the lifetime and share of a mode that is scattered mostly that way can be far off.", "It would be 60% higher without four-phonon scattering, the same with one isotope of each element, and the same by relaxation times. Tunnelling between modes gives 39% of it, or 0.21 W/(m K), which is left out of the shares of the heat above. Our own correction for the longest sound waves, which phono3py's mesh samples poorly, gives 4% of the conductivity. In grains of 100 nm, whose walls scatter every phonon, it is 0.51 W/(m K), or 96% as much. Of the heat in those grains, tunnelling aside, half is carried below 28 cm⁻¹ and nine tenths below 67, and the lowest three branches carry 84%. With the bulk crystal's tunnelling, the conductivity within such a grain is 0.48 W/(m K) along a, 0.48 along b and 0.58 along c. Tunnelling isn't calculated again for the mean values without four-phonon scattering, with one isotope of each element and in grains, but is held at 0.21 W/(m K).", "By the fitted force constants, the lowest optical mode at Γ is 65 cm⁻¹, moving the atoms mostly perpendicular to c, with 70% of its kinetic energy on Cs, 18% on Bi and 12% on F; and the lowest mode of the waves that double the cell, at q = (0, 1/2, 1), is 18 cm⁻¹, moving the atoms mostly along c, with 46% of its kinetic energy on Bi, 31% on Cs and 23% on F. Under 40 cm⁻¹ the fit can be off by tens of cm⁻¹, and can hide a weak instability.", "At 300 K its phonons are strongly damped. Heat then also shifts their frequencies, which is left out, and can change the value by a third or more.", "A separate calculation of its harmonic spectrum, by frozen waves, found no imaginary mode at its own wavevectors."]}, "run_times": {"this_property": ["Drawing of randomly displaced supercells: 2 s on 4 vCPUs (AMD EPYC).", "r²SCAN single point, 172 runs: from 6 s (24 atoms, 6 k-points) to 32 s (40 atoms, 9 k-points) on 4 vCPUs (AMD EPYC), summing to 52 min.", "r²SCAN single point, 2 runs (40 atoms, 12 k-points): 12 to 17 s each on 16 vCPUs (AMD EPYC).", "r²SCAN DFPT permittivity and Born charges with their ground state (8 atoms, 81 k-points, further k-points of its own for the field's response): 9 s on 16 vCPUs (AMD EPYC).", "phono3py and FourPhonon, phonon Boltzmann transport with three-phonon scattering and randomly sampled four-phonon processes, after a fit of force constants to given forces (8 atoms, 1,701 three-phonon q-points): 5.5 min on 16 vCPUs (AMD EPYC).", "Together these used 5.1 vCPU-hours."]}}